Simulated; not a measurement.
{"formula": "SbPO4", "space_group": "Pnma", "property": "Bader charges", "method": {"name": "r²SCAN+rVV10, with Bader's analysis of the density", "program": "our DFT code", "known_error": "In our tests on over 100 crystals, our DFT code's and VASP's mean charges of an element differed by 0.01 e in the median, and by about 0.3 e at most, in perchlorates, where our DFT code's match a calculation with all the electrons."}, "notes": ["A Bader charge is not an oxidation state: in a salt it's usually smaller, and in an alloy it also counts how the atoms share the space.", "Our own script averages the atoms' charges, and gives any maximum of the density on a bond between two like atoms of a non-metal or metalloid to those atoms.", "The values leave out spin–orbit coupling.", "The remaining notes are on the crystal's structure and ground state.", "The gap in r²SCAN+rVV10 is typically 20 to 30% too narrow, by our tests."], "caution": "The crystal's structure or ground state is in some doubt; see the notes after the results.", "values": {"mean_charges_e": {"Sb": 2.12, "P": 3.88, "O": -1.5}, "mean_basin_volumes_Å3": {"Sb": 18.5, "P": 2.8, "O": 14.7}}, "structure": {"cell": {"a": 9.397, "b": 6.722, "c": 5.084}, "sites": [["Sb", "4c", 0.157, 0.25, 0.3353], ["P", "4c", 0.3884, 0.25, 0.8015], ["O", "4c", 0.0529, 0.25, 0.6938], ["O", "4c", 0.3493, 0.25, 0.5046], ["O", "8d", 0.1711, 0.5673, 0.4435]], "relaxed_in": "r²SCAN+rVV10", "starting_structure": "a calculated one from the Materials Project"}, "ground_state": {"method": "r²SCAN+rVV10", "program": "our DFT code", "energy_above_hull_meV_per_atom": 6, "magnetic_order": "none"}, "notes_on_the_results": {"notes": ["The remaining notes are on the crystal's structure and ground state.", "The crystal's relaxation moved far from the starting structure.", "The crystal's strongest bonds, judged by their lengths, formed layers before its relaxation, and now form a three-dimensional network.", "The crystal lies 6 meV per atom above another structure of this formula, one from the Materials Project in space group P2_1/m, whose strongest bonds, judged by their lengths, form layers."]}, "run_times": {"this_property": ["Our DFT code, r²SCAN+rVV10 single point with Bader charges (24 atoms, 120 k-points): 19 s on 16 vCPUs (Intel Xeon)."]}}